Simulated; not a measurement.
{"formula": "MnNi2ZnN", "space_group": "P4/mmm", "property": "magnetocrystalline anisotropy and orbital moments", "method": {"name": "r²SCAN with spin–orbit coupling, in the projected form, by second variation, summed by tetrahedra", "program": "dft", "known_error": "On 20 ferromagnetic metals in our tests, given their measured structures and orders, it had the measured easy direction for 16 and the anisotropy constant within a factor of two for 10, but another order can reverse its sign. r²SCAN has no unique form for spins that can tilt. On 60 random magnets with small cells, in the DFT code but with smearing, older PAW data and coarser k-meshes, the spin–orbit part in its multicollinear form, which we trust less, differed from the projected form's by a median of 21%, and had the other sign for 6. In the projected form, second variation came within 10% of self-consistent runs for 56 of the 58 of those that had both."}, "notes": ["The anisotropy is for 0 K, and includes the dipolar energy. We haven't tested the orbital moments against measurements.", "The remaining notes are on the crystal's structure and ground state.", "r²SCAN can give a metal moments that are too large, or that the real one lacks, and can choose the wrong order."], "structure": {"cell": {"a": 3.798, "c": 3.797}, "sites": [["Mn", "1a", 0, 0, 0], ["Ni", "2e", 0, 0.5, 0.5], ["Zn", "1c", 0.5, 0.5, 0], ["N", "1b", 0, 0, 0.5]], "relaxed_in": "r²SCAN", "starting_structure": "a calculated one from the Alexandria database"}, "values": {"anisotropy_constant_MJ_per_m3": -3.73, "anisotropy_energy_meV_per_magnetic_atom": -1.3, "easy_plane_at_right_angles_to": "c", "direction_is_clear_of_the_k_point_error": true, "orbital_moments_μB": {"spins along c": {"Mn": 0.01}, "spins along a": {"Mn": 0.001}}}, "ground_state": {"method": "r²SCAN", "program": "dft", "energy_above_hull_meV_per_atom": 82, "magnetic_order": "antiferromagnetic"}, "notes_on_the_results": {"notes": ["In the calculated order, spins are opposed in 1/3 of the Mn–Mn pairs at 3.80 Å and in 2/3 at 5.37 Å. The real crystal's pattern can be another.", "Spin–orbit coupling is added to the collinear state by second variation. In r²SCAN the spin moments within atomic spheres are Mn ±2.91 μB.", "The spins lie in the plane at right angles to c. Along c they cost 1.28 meV per magnetic atom more, so K = −3.73 MJ/m³, to within about 0.22 from the k-points and how they are summed.", "In meV per magnetic atom, the energy along a less that along c is made of −1.06 from spin–orbit coupling in second variation with smearing, −0.15 from removing the smearing and −0.07 from the dipolar fields between the atoms (without a sample's shape). Half the change in each element's spin–orbit energy is Mn −0.44, Ni −0.58, Zn −0.01, N +0.00. That splits what two elements cause together equally between them, and would add up to the first part if second order were exact.", "Orbital moments are means over a site's atoms, projected on orthogonalised (Löwdin) atomic orbitals, in second variation, and positive where parallel to the atom's spin.", "The dipolar part is summed over the spin density of the run without spin–orbit coupling. It leaves out each atom's field on itself, taking an atom to be all the points that lie nearest to it. With touching spheres as the atoms, it would be −0.10 meV per magnetic atom, in place of −0.07.", "In its projected form, r²SCAN sees the spin density only along the direction that is being tested, so a tilt of the spins away from that direction has no exchange field.", "The finest k-mesh has 11,664 points. The directions' energies are summed on it by tetrahedra, which have no smearing but converge more slowly with the k-mesh. The density, the spin and orbital moments and the elements' shares have a Gaussian smearing of 0.1 eV. The PAW data and the cutoff, of 561 eV, are the defaults of the DFT code."]}, "run_times": {"this_property": ["r²SCAN single point (10 atoms, 432 k-points, spin-polarised): 17 s on 4 vCPUs (Intel Xeon).", "NumPy and SciPy, dipolar sum over the spin density: 4 s on 4 vCPUs (Intel Xeon).", "r²SCAN single point with force-theorem magnetic anisotropy, continued from the converged state, 2 runs (10 atoms, 432 k-points, spin-polarised): 2.9 min (3,456-point k-mesh for the non-self-consistent bands) and 7.5 min (11,664-point k-mesh for the non-self-consistent bands) on 4 vCPUs (Intel Xeon).", "Together these used 43 vCPU-minutes."]}}